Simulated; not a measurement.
{"formula": "RbAgS", "space_group": "Cmcm", "property": "effective masses", "method": {"name": "r²SCAN+rVV10 without spin–orbit coupling or phonons, as the bare bands' conductivity masses, averaged over each edge's carriers at 300 K", "program": "The DFT code and BoltzTraP2 26.3.1", "known_error": "In our tests against HSE06 with spin–orbit coupling, r²SCAN's mean masses were 8% off for the electrons of 12 semiconductors and 13% off for the holes of nine, which were mostly too light."}, "notes": ["A carrier's mass is the harmonic mean over directions.", "The distance to the next band is the least at one k-point, among the states within 0.1 eV of the edge.", "Coordinates of k are in the reciprocal axes of the conventional cell.", "The remaining notes are on the crystal's structure and ground state.", "r²SCAN+rVV10 puts Cu's and Ag's filled d levels too high, so such a compound's gap is typically 0.6 to 1.1 eV too narrow, and can close."], "structure": {"cell": {"a": 6.591, "b": 8.298, "c": 6.242}, "sites": [["Rb", "4c", 0, 0.3744, 0.25], ["Ag", "4a", 0, 0, 0], ["S", "4c", 0, 0.7858, 0.25]], "relaxed_in": "r²SCAN+rVV10", "starting_structure": "a calculated one from the Open Quantum Materials Database"}, "values": {"electron_mass_mₑ": 0.57, "electron_masses_by_direction_mₑ": {"along c": 0.36, "along b": 0.61, "along a": 1.2}, "electron_density_of_states_mass_mₑ": 0.89, "effective_density_of_conduction_states_at_300_K_per_cm3": 2.1e+19, "conduction_bottom_at": "near k = (0, 0.12, 0)", "distance_to_the_next_conduction_band_eV": 0.21, "hole_mass_mₑ": 1.2, "hole_masses_by_direction_mₑ": {"along c": 0.79, "along a": 1.1, "along b": 3.5}, "hole_density_of_states_mass_mₑ": 1.3, "effective_density_of_valence_states_at_300_K_per_cm3": 3.8e+19, "valence_top_at": "zone-boundary point k = (0, 1, 0)", "distance_to_the_next_valence_band_eV": 0.32}, "ground_state": {"method": "r²SCAN+rVV10", "program": "dft", "energy_above_hull_meV_per_atom": 0, "magnetic_order": "none"}, "notes_on_the_results": {"notes": ["The remaining notes are on the crystal's structure and ground state.", "An estimate puts this formula's other structure higher. It rests on a stored DFT result in the DFT code's r²SCAN, shifted by a fit to the scale of the DFT code's r²SCAN+rVV10. Only the shift depends on a structure that a learned potential relaxed."]}, "run_times": {"this_property": ["r²SCAN+rVV10 single point with band energies, 2 runs (6 atoms, 60 k-points): 10 s (bands at 144 k-points) and 14 s (bands at 63 k-points) on 4 vCPUs (Intel Xeon).", "r²SCAN+rVV10 single point with band energies, 4 runs (6 atoms, 60 k-points): from 5 s to 8 s (both of those: bands at 320 k-points) on 16 vCPUs, summing to 27 s.", "BoltzTraP2, band interpolation and Boltzmann transport (6 atoms, 4 bands, 626 irreducible k-points): 22 s on 4 vCPUs (Intel Xeon).", "Together these used 10 vCPU-minutes."]}}